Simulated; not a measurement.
{"material": "amorphous SiO₂/largely crystalline HfO₂ with an oxide layer of 50% Al and 50% La", "family": "dipole layers between amorphous silica and largely crystalline hafnia", "design": {"dopant": "Al", "codopant": "La", "share": 50}, "added_cations_1e14_per_cm2": {"Al": 3.63, "La": 3.63}, "method": "Learned potentials made this structure. NEP89 quenched the two films, and PET-MAD relaxed them, and then, with every mass set to 25 u, melted the middle of the stack at 5000 K, held it at 3200 K for 4.5 ps, cooled it to 1400 K in 9 ps and then to 100 K, and relaxed it. r²SCAN at 500 eV (PAW, Γ point, dipole correction) then relaxed it for up to 12 steps, towards 0.12 eV/Å. Atoms tagged 0 stayed where the potentials put them, and those tagged 2 moved as one body. The undoped stacks' and crystalline oxides' values were calculated beforehand in the DFT code, with the same PAW files. A threshold shift is the vacuum step of a blank, which is the same stack with a layer of HfO₂, less this stack's.", "check_against_measurements": "This method missed its check: for six elements, differences between mean shifts were 0.32 V off, where 0.25 was allowed and predicting no change gives 0.44. That supports a large change's direction, and not its size. The other quantities are unchecked. Measured with Al alone, in other stacks: +40 mV for each 10¹⁴/cm² (Suarez-Segovia et al., IEEE Electron Device Letters), and +0.12 V for 0.56 nm of its oxide (Zheng et al., IEEE Transactions on Electron Devices, 2022).", "limits": "There is no silicon channel, gate metal or fixed charge, and the layer was put at the interface by hand. The potentials have no explicit long-range electrostatics. PET-MAD's energies favour large dipoles more than r²SCAN's do, so it probably exaggerates differences between layers. The slab's free faces can set its gap. The melt's height is fixed by an assumed volume for each oxide, which the added thickness mostly repeats.", "note": "This is one small glass. Its step scatters from glass to glass by 0.6 to 1.2 V, depending on the layer, so only the mean of many is a prediction. A state's shares are as the DFT code divides it among the atoms, and another division would give other shares.", "zero_of_the_shifts": "The blank only adds HfO₂ to HfO₂, which should shift nothing, yet its vacuum step lies 0.26 ± 0.05 V from that of the stack with no layer, for an unknown cause. So the zero of these shifts is unsure by about that much, and those from the blank were mostly more negative than the measured ones.", "threshold_shift_of_all_cells_V": {"mean": -0.405, "standard_error": 0.08, "cells": 128, "mean_from_the_stack_with_no_layer": -0.14}, "r2SCAN": {"vacuum_step_hafnia_less_silica_eV": -0.152, "slab_gap_eV": 3.934, "highest_filled_state_shares": {"Si": 0.0, "O": 0.95, "Hf": 0.03, "La": 0.01, "Al": 0.0}, "lowest_empty_state_shares": {"Si": 0.27, "O": 0.67, "Hf": 0.01, "La": 0.04, "Al": 0.01}, "threshold_shift_V": -1.87, "largest_force_left_eV_per_angstrom": 0.094, "dopants": {"Al": {"effective_coordination_number": 4.06, "oxygen_bond_angstrom": 1.784, "share_of_its_oxygens_on_Si": 0.44, "share_of_its_oxygens_on_Hf": 0.62}, "La": {"effective_coordination_number": 5.59, "oxygen_bond_angstrom": 2.438, "share_of_its_oxygens_on_Si": 0.23, "share_of_its_oxygens_on_Hf": 0.77}}, "Si_O_Si_bridges": 42, "oxygens_on_one_Si": 12, "O_O_bonds": 0}, "structure_from_the_learned_potentials": {"cell_angstrom": [10.5, 10.5, 29.0], "elements": "Si O Si O Si O Si Si O O O Si O Si O O O Si O O O O Si O Si O O O O Si O O O O O O Si Si Si Si Si O O O O O Si O O O O O O O O O Si O O O Si Si O O O Si O Si O O Si Si O O Hf Hf O O Hf O Hf O O O O Hf Hf O Hf O Hf O O Hf O O O O O Hf O Hf O O O O Hf O O O O Hf O O Hf O O Hf Hf O O Hf O Hf Hf O Hf O O O Hf O O O Hf O O O O O O Hf Hf O La O La O O O La O O Al O Al O La O Al O Al O O", "tags": "01010000111111011111110110011001001011101000011110000010000101001101001012122112212112211222111221112121111122121111221112221212122122122212122211111111111111111111", "positions_angstrom": [[3.743, 9.258, 7.266], [4.898, 3.149, 10.991], [0.996, 9.025, 6.425], [2.557, 1.994, 10.113], [5.669, 6.847, 7.433], [3.729, 0.395, 7.48], [1.188, 6.043, 6.106], [9.689, 3.949, 5.874], [6.45, 10.329, 12.01], [5.441, 5.385, 12.048], [2.014, 5.51, 12.083], [8.72, 1.204, 9.336], [4.007, 0.021, 10.865], [1.854, 5.452, 10.473], [6.398, 7.084, 8.858], [9.241, 6.61, 13.373], [4.215, 10.414, 13.656], [10.25, 3.424, 14.524], [0.414, 4.83, 9.957], [8.639, 10.395, 10.311], [6.589, 7.256, 13.42], [2.057, 8.991, 13.392], [3.985, 4.706, 6.227], [8.525, 1.13, 12.613], [2.551, 10.454, 13.764], [5.349, 4.508, 5.301], [6.988, 3.467, 7.135], [8.973, 2.455, 10.393], [9.944, 2.008, 15.28], [10.188, 5.199, 8.54], [9.614, 4.097, 7.501], [2.078, 0.922, 12.486], [8.946, 6.193, 8.824], [3.477, 3.138, 6.465], [1.628, 7.145, 10.096], [4.702, 2.614, 8.547], [6.12, 4.208, 11.204], [8.033, 7.376, 12.686], [3.753, 3.067, 9.819], [4.295, 1.884, 7.163], [8.67, 2.627, 11.998], [2.595, 9.152, 6.117], [4.532, 5.652, 7.477], [8.241, 4.316, 5.169], [0.747, 9.041, 8.036], [3.036, 4.559, 9.768], [5.129, 6.805, 12.78], [7.836, 6.926, 11.109], [8.642, 8.922, 12.497], [8.18, 1.117, 6.13], [0.695, 7.567, 5.758], [9.844, 1.242, 8.14], [0.072, 10.287, 5.937], [0.232, 5.026, 5.288], [1.533, 9.827, 10.39], [2.716, 5.594, 5.702], [6.854, 4.629, 5.983], [5.634, 1.477, 6.35], [7.288, 1.22, 8.541], [7.171, 3.345, 12.117], [9.772, 1.103, 6.489], [8.029, 10.278, 11.837], [5.046, 8.304, 6.93], [3.22, 8.6, 8.66], [6.922, 4.772, 9.928], [7.547, 6.27, 9.668], [6.85, 6.189, 6.493], [1.745, 8.621, 9.288], [0.929, 5.877, 7.717], [10.278, 2.436, 5.69], [2.526, 0.57, 10.952], [7.044, 1.832, 7.045], [3.88, 6.56, 17.742], [3.114, 3.046, 21.818], [5.221, 0.058, 16.463], [1.866, 6.538, 23.405], [5.969, 4.792, 23.829], [9.61, 3.445, 12.981], [7.229, 7.845, 16.834], [0.719, 4.788, 23.831], [1.866, 3.04, 23.405], [4.333, 1.291, 20.159], [8.364, 3.039, 21.819], [7.009, 1.731, 20.017], [9.652, 0.196, 17.079], [9.777, 8.288, 22.301], [7.116, 3.04, 23.405], [7.005, 4.297, 18.824], [0.863, 1.041, 16.709], [0.721, 8.288, 23.825], [4.528, 8.292, 22.3], [5.643, 10.042, 22.015], [4.448, 4.728, 20.18], [5.454, 2.892, 19.234], [2.091, 8.221, 19.492], [0.721, 1.29, 23.828], [8.363, 6.543, 21.818], [9.997, 1.577, 20.196], [3.485, 4.624, 15.412], [3.041, 9.996, 19.586], [3.162, 4.793, 23.777], [8.336, 6.325, 19.58], [0.392, 6.536, 22.015], [6.722, 0.477, 15.065], [4.532, 8.362, 20.245], [1.806, 0.661, 18.552], [4.531, 6.451, 15.957], [9.814, 7.581, 19.834], [0.394, 3.04, 22.015], [3.112, 10.039, 21.817], [1.974, 0.348, 15.211], [9.778, 4.788, 22.302], [4.392, 9.942, 18.147], [8.779, 2.778, 17.666], [8.077, 1.207, 16.458], [7.016, 7.678, 18.902], [8.413, 1.294, 23.776], [1.864, 10.038, 23.402], [7.767, 4.355, 16.808], [5.367, 8.348, 15.994], [1.742, 5.61, 19.436], [9.778, 1.291, 22.301], [5.97, 1.29, 23.83], [7.114, 6.541, 23.404], [8.631, 2.83, 19.707], [3.163, 8.29, 23.775], [3.553, 6.549, 19.66], [3.162, 1.292, 23.77], [9.506, 4.598, 15.486], [8.41, 4.791, 23.773], [4.528, 4.791, 22.302], [0.67, 7.114, 17.263], [8.413, 8.291, 23.777], [8.362, 10.042, 21.82], [10.118, 6.589, 15.769], [5.642, 3.041, 22.016], [3.113, 6.541, 21.818], [5.971, 8.293, 23.828], [6.372, 5.86, 16.263], [0.39, 10.039, 22.015], [8.758, 8.014, 15.645], [4.53, 1.29, 22.299], [7.116, 10.04, 23.406], [5.642, 6.542, 22.014], [6.525, 9.978, 19.604], [4.666, 7.984, 11.829], [5.73, 2.05, 13.902], [1.607, 2.881, 17.03], [3.93, 3.303, 18.036], [3.998, 6.477, 13.898], [1.955, 3.205, 19.477], [1.293, 3.772, 14.277], [4.236, 1.792, 15.698], [3.272, 3.145, 16.407], [8.669, 6.115, 17.529], [0.818, 7.123, 18.977], [6.154, 1.567, 17.624], [0.69, 7.636, 12.52], [1.223, 6.506, 14.516], [4.847, 9.679, 12.102], [7.121, 9.836, 17.293], [2.323, 5.194, 14.038], [7.193, 3.031, 15.451], [9.494, 4.677, 20.138]]}, "structure_after_r2SCAN": {"cell_angstrom": [10.5, 10.5, 29.0], "elements": "Si O Si O Si O Si Si O O O Si O Si O O O Si O O O O Si O Si O O O O Si O O O O O O Si Si Si Si Si O O O O O Si O O O O O O O O O Si O O O Si Si O O O Si O Si O O Si Si O O Hf Hf O O Hf O Hf O O O O Hf Hf O Hf O Hf O O Hf O O O O O Hf O Hf O O O O Hf O O O O Hf O O Hf O O Hf Hf O O Hf O Hf Hf O Hf O O O Hf O O O Hf O O O O O O Hf Hf O La O La O O O La O O Al O Al O La O Al O Al O O", "tags": "01010000111111011111110110011001001011101000011110000010000101001101001012122112212112211222111221112121111122121111221112221212122122122212122211111111111111111111", "positions_angstrom": [[3.743, 9.258, 7.266], [4.901, 3.148, 10.977], [0.996, 9.025, 6.425], [2.548, 2.003, 10.099], [5.669, 6.847, 7.433], [3.729, 0.395, 7.48], [1.188, 6.043, 6.106], [9.689, 3.949, 5.874], [6.481, 10.31, 11.86], [5.505, 5.387, 11.944], [2.102, 5.483, 11.986], [8.725, 1.189, 9.322], [4.021, 0.034, 10.789], [1.883, 5.444, 10.401], [6.398, 7.084, 8.858], [9.244, 6.525, 13.243], [4.284, 10.32, 13.566], [10.405, 3.349, 14.365], [0.428, 4.817, 9.936], [8.691, 10.365, 10.266], [6.597, 7.26, 13.346], [2.126, 8.941, 13.199], [3.985, 4.706, 6.227], [8.548, 1.123, 12.544], [2.623, 10.369, 13.684], [5.349, 4.508, 5.301], [6.988, 3.467, 7.135], [9.0, 2.452, 10.331], [10.096, 1.914, 15.071], [10.188, 5.199, 8.54], [9.614, 4.097, 7.501], [2.14, 0.913, 12.472], [8.946, 6.193, 8.824], [3.477, 3.138, 6.465], [1.615, 7.14, 10.043], [4.702, 2.614, 8.547], [6.154, 4.188, 11.129], [8.05, 7.364, 12.632], [3.75, 3.062, 9.809], [4.295, 1.884, 7.163], [8.715, 2.616, 11.933], [2.595, 9.152, 6.117], [4.532, 5.652, 7.477], [8.241, 4.316, 5.169], [0.747, 9.041, 8.036], [3.048, 4.549, 9.672], [5.162, 6.81, 12.648], [7.824, 6.946, 11.056], [8.658, 8.91, 12.467], [8.18, 1.117, 6.13], [0.695, 7.567, 5.758], [9.844, 1.242, 8.14], [0.072, 10.287, 5.937], [0.232, 5.026, 5.288], [1.534, 9.85, 10.359], [2.716, 5.594, 5.702], [6.854, 4.629, 5.983], [5.634, 1.477, 6.35], [7.288, 1.22, 8.541], [7.223, 3.348, 12.032], [9.772, 1.103, 6.489], [8.06, 10.262, 11.786], [5.046, 8.304, 6.93], [3.22, 8.6, 8.66], [6.941, 4.746, 9.841], [7.544, 6.259, 9.645], [6.85, 6.189, 6.493], [1.747, 8.632, 9.286], [0.929, 5.877, 7.717], [10.278, 2.436, 5.69], [2.541, 0.571, 10.929], [7.044, 1.832, 7.045], [4.008, 6.473, 17.509], [3.342, 2.992, 21.566], [5.312, -0.066, 16.201], [2.093, 6.484, 23.152], [6.196, 4.739, 23.576], [9.713, 3.425, 12.848], [7.357, 7.762, 16.624], [0.946, 4.735, 23.578], [2.093, 2.987, 23.152], [4.557, 1.193, 19.912], [8.591, 2.986, 21.566], [7.204, 1.679, 19.776], [9.722, 0.128, 16.93], [10.005, 8.235, 22.048], [7.343, 2.987, 23.152], [7.191, 4.226, 18.6], [0.942, 0.961, 16.588], [0.949, 8.235, 23.572], [4.755, 8.239, 22.048], [5.87, 9.988, 21.762], [4.69, 4.693, 19.935], [5.606, 2.837, 19.015], [2.293, 8.157, 19.312], [0.948, 1.237, 23.575], [8.59, 6.49, 21.565], [10.243, 1.592, 19.913], [3.638, 4.523, 15.205], [3.21, 9.938, 19.364], [3.389, 4.74, 23.524], [8.533, 6.282, 19.373], [0.619, 6.483, 21.762], [6.794, 0.444, 14.814], [4.75, 8.303, 19.99], [1.95, 0.589, 18.364], [4.684, 6.364, 15.754], [10.008, 7.536, 19.612], [0.621, 2.987, 21.762], [3.34, 9.986, 21.564], [2.076, 0.187, 15.154], [10.006, 4.735, 22.049], [4.511, 9.874, 17.897], [8.934, 2.695, 17.415], [8.164, 1.126, 16.237], [7.224, 7.628, 18.675], [8.64, 1.24, 23.524], [2.092, 9.985, 23.149], [7.931, 4.282, 16.59], [5.472, 8.263, 15.781], [1.938, 5.555, 19.242], [10.006, 1.238, 22.048], [6.198, 1.237, 23.577], [7.342, 6.488, 23.151], [8.805, 2.785, 19.456], [3.39, 8.237, 23.522], [3.764, 6.492, 19.439], [3.39, 1.239, 23.517], [9.682, 4.516, 15.33], [8.637, 4.738, 23.52], [4.755, 4.738, 22.049], [0.856, 7.064, 17.101], [8.641, 8.238, 23.524], [8.59, 9.989, 21.566], [10.238, 6.531, 15.676], [5.869, 2.988, 21.763], [3.34, 6.488, 21.565], [6.198, 8.24, 23.575], [6.526, 5.782, 16.06], [0.617, 9.986, 21.762], [8.898, 7.968, 15.463], [4.758, 1.237, 22.046], [7.344, 9.987, 23.153], [5.869, 6.489, 21.761], [6.664, 9.95, 19.338], [4.728, 7.965, 11.659], [5.749, 2.076, 13.775], [1.7, 2.821, 16.852], [4.053, 3.218, 17.85], [4.025, 6.462, 13.742], [2.016, 3.165, 19.293], [1.445, 3.687, 14.086], [4.3, 1.711, 15.528], [3.37, 3.069, 16.242], [8.837, 6.042, 17.313], [1.026, 7.065, 18.807], [6.301, 1.484, 17.393], [0.696, 7.567, 12.454], [1.298, 6.419, 14.373], [4.89, 9.656, 11.982], [7.203, 9.755, 17.004], [2.432, 5.146, 13.89], [7.311, 2.991, 15.227], [9.711, 4.625, 19.877]]}, "run_times": ["melt and quench of 2 cells with the learned potential PET-MAD, 64 runs (164 atoms): 2,289 to 4,539 s each on 4 vCPUs (AMD EPYC, Intel Xeon).", "r²SCAN relaxation, 128 runs (164 atoms): 127 to 995 s each on 16 vCPUs (AMD EPYC, Intel Xeon).", "HSE06 single point, 4 runs (164 atoms): 463 to 758 s each on 16 vCPUs (AMD EPYC)."]}